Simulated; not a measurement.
{"formula": "SnB2O3F2", "space_group": "P31m", "property": "surface energy and band edges", "of": {"face": "(1 0 -1 2)", "terminations": ["SnO, with F at 0.13 Å beneath it as cut", "F, with O at 0.27 Å beneath it as cut"]}, "method": {"name": "r²SCAN on a slab", "program": "dft"}, "notes": ["The cut breaks 2.4 B–F (1.41 Å), 2.4 B–O (1.47 Å) and 2.4 Sn–O (2.27 Å) bonds per nm², for the two new faces together.", "The slab's two sides differ, so its energy and stress are their means, and any pair of numbers is in the order of the terminations.", "The slab is bare and stoichiometric. A learned potential (PET-OMat) chose its cut.", "The values leave out spin–orbit coupling.", "The remaining notes are on the crystal's structure and ground state.", "The gap in r²SCAN is typically 20 to 30% too narrow, by our tests."], "caution": "Some of these results are doubtful; see the notes after them.", "structure": {"cell": {"a": 4.509, "c": 4.78}, "sites": [["Sn", "1a", 0, 0, 0], ["B", "2b", "1/3", "2/3", 0.3987], ["O", "3c", 0.3941, 0, 0.2948], ["F", "2b", "1/3", "2/3", 0.6945]], "relaxed_in": "r²SCAN", "starting_structure": "a calculated one from the Open Quantum Materials Database", "slab": {"atoms": 64, "thickness_A": 16.3, "surface_cell": {"a": 4.51, "b": 9.16, "gamma": 90.0}}}, "values": {"mean_surface_energy_J_per_m2": null, "ionisation_energy_eV": null, "electron_affinity_eV": null}, "ground_state": {"method": "r²SCAN", "program": "dft", "energy_above_hull_meV_per_atom": 0, "magnetic_order": "none"}, "notes_on_the_results": {"notes": ["As cut, the slab has an electric field inside, from a polar cut or from charge that passes between its sides, and it wasn't relaxed. Another termination of this face needn't have one. Such a field tilts a slab's levels, and makes its energy depend on its thickness. So its figures are unreliable, and none is given as a value."], "on_the_method": {"known_error": "None applies, since it gives no value."}}, "run_times": {"this_property": ["The learned potential PET-OMat, first guess at the structure, which DFT may not use (8 atoms): 9 s on 4 vCPUs (AMD EPYC).", "The learned potential PET-OMat, screening and relaxations of candidate slabs, 5 runs (at most 128 atoms): from 72 s (1 face) to 6.2 min (13 faces) on 16 vCPUs, summing to 20 min.", "r²SCAN relaxation in a fixed cell, 2 runs (8 k-points, cell with vacuum): 42 s (48 atoms, 8 steps) and 69 s (80 atoms, 10 steps) on 16 vCPUs (AMD EPYC).", "r²SCAN single point, 13 runs: from 20 s (8 atoms, 2,592 k-points) to 8.8 min (144 atoms, 42 k-points, cell with vacuum) on 16 vCPUs (AMD EPYC), summing to 24 min.", "r²SCAN single point, 7 runs: from 9 s (8 atoms, 192 k-points) to 41 s (48 atoms, 6 k-points, cell with vacuum) on 4 vCPUs (AMD EPYC), summing to 2.5 min.", "r²SCAN single point with band energies (80 atoms, 15 k-points, bands at 22 k-points, cell with vacuum): 87 s on 16 vCPUs (AMD EPYC).", "r²SCAN single point with band energies, 2 runs (8 atoms, bands at 1 k-point): 8 s (4×4×4 k-mesh) and 8 s (96 k-points) on 4 vCPUs (AMD EPYC).", "HSE06 single point with band energies (8 atoms, 4×4×4 k-mesh, bands at 1 k-point): 14 s on 16 vCPUs (AMD EPYC).", "HSE06 single point (48 atoms, 6 k-points, cell with vacuum): 9.0 min on 16 vCPUs (AMD EPYC).", "Together these used 15 vCPU-hours.", "These runs were for 6 cuts of its faces together."]}}